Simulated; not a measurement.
{"formula": "FeNi", "space_group": "P4/mmm", "property": "optical response and colour of a metal", "method": {"name": "r²SCAN", "program": "dft", "known_error": "In our tests on 21 metals, its reflectance near 633 nm missed the measured one by 4 percentage points in the median, but by 19 to 28 in copper, TiN and AuAl₂, and in an earlier test by 38 in VN."}, "notes": ["The spectrum is that of independent particles, without local fields or spin–orbit coupling. The free electrons' damping isn't calculated, but taken as 0.1 eV. The transitions between bands are smeared by 0.1 eV, and their lifetimes, which would smooth peaks and dips, are left out.", "A reflectance is a flat surface's at normal incidence, and the colour is that of its mirror reflection in daylight. They and ε are means over polarisations. The film is free-standing and has that mean ε, and the sunlight is AM1.5G. The sphere is far smaller than the wavelength, and a value for a range is a mean over photon energy. The dip is the lowest clear local minimum from 390 to 750 nm, and its place is only rough.", "These are the figures of the magnetic order that is given, and can change much with that order. The plasma energy and colour can be far off if the moments are false.", "The lowest plasmon is taken as the first energy at which ε₁ rises through zero with an ε₂ under 2, or under 5 if that zero is sharp. The strongest peak of energy loss can lie far higher. Over 8 eV ε₁ often grazes zero, so the plasmon can be many eV wide, and another zero could have counted. Its energy hasn't been tested against measurement.", "The remaining notes are on the crystal's structure and ground state.", "r²SCAN can give a metal moments that are too large, or that the real one lacks, and can choose the wrong order."], "values": {"unscreened_plasma_energy_of_free_electrons_eV": 7.31, "least_unscreened_plasma_energy_over_polarisations_eV": 7.15, "polarisation_of_plasmon_and_onset": "none, as they are those of the mean ε", "lowest_plasmon_eV": 12.02, "interband_onset_eV": null, "reflectance_percent": {"450 nm": 57, "550 nm": 63, "633 nm": 63, "650 nm": 62}, "permittivity_at_633_nm": {"ε1": -4.2, "ε2": 32}, "dip_in_reflectance": {"wavelength_nm": 410, "reflectance_percent": 52}, "interband_ε2": {"0.5 eV": 3.1, "0.75 eV": 2.2, "1 eV": 6.5, "1.25 eV": 16, "1.5 eV": 25, "2 eV": 30, "3 eV": 15, "5 eV": 5.1}, "plasmonic_quality_−ε1/ε2_at_633_nm": 0.13, "colour_CIELAB": {"L*": 84, "a*": -2, "b*": 5, "C*": 6}, "sunlight_absorbed_by_an_opaque_piece_percent": 35, "daylight_through_a_10_nm_film_percent": 17, "width_of_hyperbolic_range_eV": 0.0, "absorption_of_a_small_sphere_in_water_um2_per_um3": {"400 to 700 nm": 14, "700 to 1350 nm": 5.7}, "mean_interband_ε2_from_800_to_2500_nm": 10}, "structure": {"cell": {"a": 2.513, "c": 3.533}, "sites": [["Fe", "1a", 0, 0, 0], ["Ni", "1d", 0.5, 0.5, 0.5]], "relaxed_in": "r²SCAN", "starting_structure": "a measured one from the Crystallography Open Database"}, "ground_state": {"method": "r²SCAN", "program": "dft", "energy_above_hull_meV_per_atom": 0, "magnetic_order": "ferromagnetic"}, "notes_on_the_results": {"notes": ["The free electrons' plasma energy is 7.31 eV (7.4 across c and 7.2 along c). The mean ε₁ first rises through zero at 1.28 eV, but with an ε₂ of 20 that is too damped to count as a plasmon. The lowest zero that is sharp, or has little loss, is the plasmon at 12.02 eV.", "Up to 8 eV, the mean ε₂ of the transitions between bands has local peaks of 31 at 1.9 eV, 19 at 3.2 eV and 4.4 at 7.3 eV. It is already over 1 at 0.3 eV, the lowest energy that is looked at, so no onset is given. A clear window, in which it stays under 1 just above the plasmon, is looked for only where the plasmon lies under 5 eV.", "At 633 nm, depending on the polarisation, it reflects 64% across c and 60% along c, a contrast of 4 points.", "Between 0.5 and 5 eV, a small sphere of it in water absorbs with its most prominent peak at 2.88 eV, where its cross-section for each volume is 22 μm² per μm³ and ε is −4.2 + 13i for the polarisation that absorbs most. By 5 eV that cross-section has risen further, to 102. The sphere's plasmon needs ε₁ near −3.5 and a small ε₂.", "From 6.89 eV to 7.26 eV, ε₁ is negative for one polarisation and positive for another, and that is the widest of several such stretches. But to count as hyperbolic it has to be larger in size than ε₂ in both, and no such range is 0.05 eV wide. Within that stretch it comes nearest at 7.04 eV, where ε is −0.61 + 4.1i across c and 0.41 + 4.1i along c."]}, "run_times": {"this_property": ["r²SCAN single point with independent-particle optics (2 atoms, 8,788 k-points, 19 empty bands, spin-polarised): 7.8 min on 4 vCPUs (Intel Xeon)."]}}